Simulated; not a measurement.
{"formula": "LiPu4O12", "space_group": "P-1", "property": "Bader charges", "method": {"name": "r²SCAN+U (U = 1 eV on Pu), with Bader's analysis of the density", "program": "our DFT code", "known_error": "In our tests on over 100 crystals, our DFT code's and VASP's mean charges of an element differed by 0.01 e in the median, and by about 0.3 e at most, in perchlorates, where our DFT code's match a calculation with all the electrons."}, "notes": ["Sites are numbered by element in the order of the structure's list, and are given only where an element's atoms differ by 0.05 e or more.", "A Bader charge is not an oxidation state: in a salt it's usually smaller, and in an alloy it also counts how the atoms share the space.", "Our own script averages the atoms' charges, and gives any maximum of the density on a bond between two like atoms of a non-metal or metalloid to those atoms.", "The values leave out spin–orbit coupling.", "The remaining notes are on the crystal's structure and ground state.", "With spin–orbit coupling a gap in r²SCAN+U is usually too narrow, so it needn't be nearer the real one than the gap without.", "r²SCAN+U can choose the wrong magnetic order, or give one to a crystal that really has none.", "With a U, an order of the f orbitals can distort a crystal far more than it really does."], "caution": "The crystal's structure or ground state is in some doubt; see the notes after the results.", "structure": {"cell": {"a": 6.715, "b": 7.044, "c": 7.059, "alpha": 110.18, "beta": 108.71, "gamma": 107.96}, "sites": [["Li", "1a", 0, 0, 0], ["Pu", "1b", 0, 0, 0.5], ["Pu", "1c", 0, 0.5, 0], ["Pu", "1d", 0.5, 0, 0], ["Pu", "1h", 0.5, 0.5, 0.5], ["O", "2i", 0.0229, 0.7451, 0.3367], ["O", "2i", 0.1674, 0.3875, 0.153], ["O", "2i", 0.1946, 0.002, 0.8397], ["O", "2i", 0.3197, 0.2192, 0.4678], ["O", "2i", 0.3499, 0.8165, 0.1057], ["O", "2i", 0.3864, 0.6435, 0.6785]], "relaxed_in": "r²SCAN+U (U = 1 eV on Pu)", "starting_structure": "a calculated one from the Alexandria database"}, "values": {"mean_charges_e": {"Li": 0.92, "Pu": 2.69, "O": -0.97}, "charges_of_unlike_sites_e": {"Pu1": 2.62, "Pu2": 2.64, "Pu3": 2.71, "Pu4": 2.8, "O1": -0.97, "O2": -0.98, "O3": -1.11, "O4": -0.92, "O5": -0.98, "O6": -0.88}, "mean_basin_volumes_Å3": {"Li": 3.6, "Pu": 15.2, "O": 16.0}}, "ground_state": {"method": "r²SCAN+U", "program": "our DFT code", "energy_above_hull_meV_per_atom": 164, "magnetic_order": "antiferromagnetic"}, "notes_on_the_results": {"notes": ["The basins leave out 2% of the cell, where the density is under 0.001 electrons per bohr³.", "The remaining notes are on the crystal's structure and ground state.", "The crystal's relaxation began in space group Immm with 17 atoms in the primitive cell, and didn't keep that symmetry.", "The ground state's moments on plutonium are the spins alone, without the orbital moments that spin–orbit coupling brings. The real moments on plutonium, and their order, may be quite different, or they may vanish.", "The ground state's band edges weren't searched for again with spin–orbit coupling, so its gap with that may be too wide."]}, "run_times": {"this_property": ["Our DFT code, r²SCAN+U single point with Bader charges (34 atoms, 144 k-points, spin-polarised): 8.8 min on 16 vCPUs (Intel Xeon)."]}}